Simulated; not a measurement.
{"material": "amorphous SiO₂/largely crystalline HfO₂ with an oxide layer of 50% Nb and 50% Tb", "family": "dipole layers between amorphous silica and largely crystalline hafnia", "design": {"dopant": "Nb", "codopant": "Tb", "share": 50}, "added_cations_1e14_per_cm2": {"Nb": 3.63, "Tb": 3.63}, "method": "Learned potentials made this structure. NEP89 quenched the two films, and PET-MAD relaxed them, and then, with every mass set to 25 u, melted the middle of the stack at 5000 K, held it at 3200 K for 4.5 ps, cooled it to 1400 K in 9 ps and then to 100 K, and relaxed it. r²SCAN in our DFT code at 500 eV (PAW, Γ point, dipole correction) then relaxed it for up to 12 steps, towards 0.12 eV/Å. Atoms tagged 0 stayed where the potentials put them, and those tagged 2 moved as one body. The undoped stacks' and crystalline oxides' values were calculated beforehand in our DFT code, with the same PAW files. A threshold shift is the vacuum step of a blank, which is the same stack with a layer of HfO₂, less this stack's. The learned potential is poor for open 4f shells, so it melted Y in place of Tb, and only the DFT relaxation tells the two apart. There Tb is trivalent, with its 4f electrons held in the core, so their levels are left out of the gap.", "check_against_measurements": "This method missed its check: for six elements, differences between mean shifts were 0.32 V off, where 0.25 was allowed and predicting no change gives 0.44. That supports a large change's direction, and not its size. The other quantities are unchecked. No measured shift was compared for Nb. No measured shift was compared for Tb.", "limits": "There is no silicon channel, gate metal or fixed charge, and the layer was put at the interface by hand. The potentials have no explicit long-range electrostatics. PET-MAD's energies favour large dipoles more than r²SCAN's do, so it probably exaggerates differences between layers. The slab's free faces can set its gap. The melt's height is fixed by an assumed volume for each oxide, which the added thickness mostly repeats.", "note": "This is one small glass. Its step scatters from glass to glass by 0.6 to 1.2 V, depending on the layer, so only the mean of many is a prediction. A state's shares are as our DFT code divides it among the atoms, and another division would give other shares.", "caution": "Some of these results are doubtful; see the notes after them.", "zero_of_the_shifts": "The blank only adds HfO₂ to HfO₂, which should shift nothing, yet its vacuum step lies 0.26 ± 0.05 V from that of the stack with no layer, for an unknown cause. So the zero of these shifts is unsure by about that much, and those from the blank were mostly more negative than the measured ones. This layer's mean shift is negative from the blank and positive from the stack with no layer, so the calculation doesn't show which way it moves a threshold.", "threshold_shift_of_all_cells_V": {"mean": -0.138, "standard_error": 0.072, "cells": 128, "mean_from_the_stack_with_no_layer": 0.127}, "r2SCAN": {"vacuum_step_hafnia_less_silica_eV": -1.212, "slab_gap_eV": 3.35, "highest_filled_state_shares": {"O": 0.95, "Si": 0.01, "Hf": 0.0, "Tb": 0.03, "Nb": 0.0}, "lowest_empty_state_shares": {"O": 0.31, "Si": 0.0, "Hf": 0.06, "Tb": 0.01, "Nb": 0.62}, "threshold_shift_V": -0.381, "largest_force_left_eV_per_angstrom": 0.089, "dopants": {"Nb": {"effective_coordination_number": 4.98, "oxygen_bond_angstrom": 1.935, "share_of_its_oxygens_on_Si": 0.16, "share_of_its_oxygens_on_Hf": 0.63}, "Tb": {"effective_coordination_number": 4.92, "oxygen_bond_angstrom": 2.251, "share_of_its_oxygens_on_Si": 0.27, "share_of_its_oxygens_on_Hf": 0.55}}, "Si_O_Si_bridges": 45, "oxygens_on_one_Si": 6, "O_O_bonds": 0}, "structure_from_the_learned_potentials": {"cell_angstrom": [10.5, 10.5, 29.0], "elements": "O O O Si O O Si O O Si Si Si O O Si Si O Si O Si O Si Si Si O O Si O Si O O O Si Si O O Si O O Si O O Si O O O O O O O O O O Si O Si Si O O Si O O O O O O O O Si O O O O O O O Hf Hf Hf Hf Hf Hf O Hf O Hf O O O O Hf O Hf O O O Hf O O Hf O O O O O O Hf Hf O O O O Hf Hf O O O O O O O O O O Hf O O O O O Hf Hf Hf Hf O Hf O Hf O O O O O Hf O Tb O Nb O O O O O O O O Nb Nb O O Tb Tb O Nb O O O Tb", "tags": "100100001000001110111101111100100010100001000010111100110001100001110101211222212111111212221122221122111111212121212111212221212211222212121221111111111111111111111111", "positions_angstrom": [[1.389, 0.16, 12.605], [1.394, 6.51, 7.311], [8.62, 4.161, 5.054], [0.654, 6.748, 10.902], [8.257, 10.079, 8.593], [5.277, 7.773, 5.525], [3.845, 8.242, 6.093], [9.301, 0.424, 6.492], [5.087, 8.355, 9.989], [4.896, 7.31, 8.804], [1.675, 0.043, 8.679], [8.517, 4.153, 8.182], [9.757, 8.275, 7.225], [2.667, 0.768, 7.642], [8.647, 10.013, 10.228], [6.479, 1.399, 10.84], [5.63, 2.362, 11.904], [6.628, 7.547, 6.379], [4.322, 5.99, 9.564], [2.526, 0.993, 13.459], [3.977, 2.28, 9.798], [7.588, 7.906, 12.31], [4.367, 3.67, 6.096], [5.064, 9.192, 11.358], [10.207, 10.138, 10.581], [9.952, 5.902, 11.59], [8.495, 5.217, 11.231], [1.148, 8.192, 11.55], [2.022, 5.938, 5.928], [6.277, 7.185, 7.946], [6.14, 8.638, 12.428], [3.202, 4.806, 5.962], [3.911, 0.792, 6.632], [8.727, 9.536, 7.143], [6.506, 2.308, 9.478], [3.847, 7.892, 7.697], [1.13, 9.829, 11.281], [3.892, 2.138, 5.674], [4.679, 3.568, 7.686], [0.535, 7.675, 8.031], [0.061, 2.708, 6.222], [8.044, 3.972, 12.118], [7.195, 4.681, 5.724], [7.486, 8.92, 6.311], [1.434, 8.998, 8.275], [0.747, 5.16, 5.212], [10.47, 0.728, 16.541], [3.81, 9.864, 5.851], [0.057, 7.09, 9.444], [7.944, 0.781, 11.004], [5.442, 0.165, 10.813], [4.138, 4.269, 11.507], [7.202, 4.192, 7.262], [10.064, 4.243, 5.873], [7.354, 6.344, 11.754], [3.586, 5.73, 11.001], [5.148, 2.332, 8.614], [7.341, 6.294, 5.663], [0.371, 0.977, 8.478], [4.04, 2.647, 11.368], [2.194, 10.43, 10.193], [2.702, 7.331, 5.339], [9.688, 4.899, 7.325], [8.979, 2.593, 8.298], [5.714, 4.137, 5.246], [1.985, 5.815, 10.795], [4.073, 6.571, 12.278], [8.374, 4.88, 9.627], [9.943, 1.676, 7.347], [3.648, 9.157, 12.132], [5.21, 1.019, 7.627], [2.854, 2.182, 12.322], [10.03, 0.904, 23.946], [1.222, 9.585, 18.238], [4.35, 7.836, 14.834], [1.28, 3.297, 21.93], [3.033, 4.714, 22.412], [1.28, 2.052, 23.518], [8.286, 7.296, 23.521], [1.223, 8.22, 19.818], [6.532, 4.715, 22.411], [1.236, 2.607, 16.38], [8.265, 1.629, 18.238], [8.29, 8.33, 19.827], [0.75, 3.978, 14.984], [5.039, 8.586, 16.594], [6.694, 9.716, 20.267], [8.292, 8.546, 21.939], [0.895, 4.126, 18.04], [1.282, 5.825, 22.131], [10.033, 9.96, 22.424], [1.284, 8.546, 21.938], [4.861, 3.104, 19.753], [9.971, 7.095, 20.152], [10.036, 8.592, 23.901], [3.032, 8.594, 23.894], [8.282, 2.049, 23.516], [3.03, 3.347, 23.887], [4.871, 1.567, 18.152], [8.216, 3.087, 19.774], [10.031, 3.345, 23.892], [4.781, 0.576, 22.128], [10.023, 9.676, 20.253], [3.985, 0.705, 14.047], [2.079, 9.133, 14.428], [2.976, 9.66, 20.271], [6.535, 5.851, 18.29], [4.663, 8.136, 19.909], [4.784, 5.829, 22.123], [0.186, 8.469, 15.952], [6.529, 3.346, 23.882], [5.021, 4.469, 18.231], [3.03, 9.962, 22.421], [6.619, 0.394, 18.538], [3.037, 6.152, 23.94], [6.526, 1.919, 20.008], [8.284, 0.572, 22.132], [2.967, 4.379, 20.176], [9.838, 6.007, 16.299], [3.135, 1.908, 20.042], [3.031, 0.906, 23.943], [6.556, 4.452, 20.277], [1.279, 0.574, 22.133], [4.779, 3.302, 21.928], [6.531, 9.963, 22.42], [6.169, 10.249, 16.478], [6.533, 6.152, 23.939], [10.059, 4.513, 20.208], [8.287, 3.297, 21.93], [8.284, 5.825, 22.128], [1.331, 3.034, 19.826], [3.134, 0.4, 18.664], [4.78, 2.052, 23.512], [4.785, 7.298, 23.518], [10.032, 6.15, 23.944], [10.033, 4.712, 22.416], [4.602, 7.099, 18.047], [1.283, 7.297, 23.523], [6.562, 7.178, 16.569], [6.534, 8.594, 23.892], [4.845, 9.554, 18.524], [4.783, 8.551, 21.936], [6.529, 0.906, 23.94], [9.976, 0.489, 18.592], [3.184, 10.015, 16.668], [6.138, 4.393, 13.018], [5.828, 3.387, 14.735], [9.958, 5.718, 18.621], [3.092, 2.813, 16.48], [2.438, 5.948, 16.186], [1.601, 1.228, 14.821], [8.279, 7.883, 13.755], [2.945, 7.131, 20.019], [8.237, 8.635, 10.98], [1.595, 6.606, 13.665], [10.028, 1.968, 20.017], [0.931, 5.791, 15.255], [1.308, 9.89, 16.044], [1.393, 1.596, 18.317], [8.374, 9.579, 18.199], [2.998, 5.584, 18.277], [8.567, 7.855, 15.96], [8.246, 4.517, 18.289], [3.096, 7.884, 13.503], [6.497, 7.15, 19.844], [1.034, 6.752, 18.338], [8.489, 6.966, 18.23], [4.859, 1.766, 15.711]]}, "structure_after_r2SCAN": {"cell_angstrom": [10.5, 10.5, 29.0], "elements": "O O O Si O O Si O O Si Si Si O O Si Si O Si O Si O Si Si Si O O Si O Si O O O Si Si O O Si O O Si O O Si O O O O O O O O O O Si O Si Si O O Si O O O O O O O O Si O O O O O O O Hf Hf Hf Hf Hf Hf O Hf O Hf O O O O Hf O Hf O O O Hf O O Hf O O O O O O Hf Hf O O O O Hf Hf O O O O O O O O O O Hf O O O O O Hf Hf Hf Hf O Hf O Hf O O O O O Hf O Tb O Nb O O O O O O O O Nb Nb O O Tb Tb O Nb O O O Tb", "tags": "100100001000001110111101111100100010100001000010111100110001100001110101211222212111111212221122221122111111212121212111212221212211222212121221111111111111111111111111", "positions_angstrom": [[1.369, 0.151, 12.573], [1.394, 6.51, 7.311], [8.62, 4.161, 5.054], [0.651, 6.747, 10.886], [8.257, 10.079, 8.593], [5.277, 7.773, 5.525], [3.845, 8.242, 6.093], [9.301, 0.424, 6.492], [5.124, 8.351, 9.978], [4.896, 7.31, 8.804], [1.675, 0.043, 8.679], [8.517, 4.153, 8.182], [9.757, 8.275, 7.225], [2.667, 0.768, 7.642], [8.642, 10.044, 10.218], [6.484, 1.421, 10.836], [5.61, 2.38, 11.88], [6.628, 7.547, 6.379], [4.327, 5.977, 9.528], [2.57, 0.942, 13.374], [3.966, 2.239, 9.766], [7.602, 7.944, 12.285], [4.367, 3.67, 6.096], [5.089, 9.199, 11.335], [10.202, 10.156, 10.557], [9.961, 5.891, 11.584], [8.494, 5.232, 11.217], [1.132, 8.199, 11.504], [2.022, 5.938, 5.928], [6.277, 7.185, 7.946], [6.149, 8.66, 12.426], [3.202, 4.806, 5.962], [3.911, 0.792, 6.632], [8.727, 9.536, 7.143], [6.505, 2.334, 9.475], [3.847, 7.892, 7.697], [1.117, 9.826, 11.248], [3.892, 2.138, 5.674], [4.679, 3.568, 7.686], [0.535, 7.675, 8.031], [0.061, 2.708, 6.222], [8.005, 3.998, 12.092], [7.195, 4.681, 5.724], [7.486, 8.92, 6.311], [1.434, 8.998, 8.275], [0.747, 5.16, 5.212], [10.494, 0.693, 16.385], [3.81, 9.864, 5.851], [0.043, 7.075, 9.429], [7.954, 0.817, 11.0], [5.465, 0.172, 10.797], [4.085, 4.239, 11.44], [7.202, 4.192, 7.262], [10.064, 4.243, 5.873], [7.378, 6.387, 11.73], [3.585, 5.713, 10.955], [5.148, 2.332, 8.614], [7.341, 6.294, 5.663], [0.371, 0.977, 8.478], [4.023, 2.622, 11.328], [2.199, 10.433, 10.185], [2.702, 7.331, 5.339], [9.688, 4.899, 7.325], [8.979, 2.593, 8.298], [5.714, 4.137, 5.246], [1.992, 5.833, 10.754], [4.155, 6.518, 12.226], [8.368, 4.897, 9.614], [9.943, 1.676, 7.347], [3.643, 9.12, 12.043], [5.21, 1.019, 7.627], [2.826, 2.163, 12.262], [10.101, 0.912, 23.764], [1.287, 9.566, 18.068], [4.408, 7.773, 14.735], [1.352, 3.305, 21.748], [3.104, 4.722, 22.229], [1.352, 2.06, 23.336], [8.357, 7.304, 23.339], [1.289, 8.201, 19.651], [6.604, 4.724, 22.228], [1.282, 2.623, 16.23], [8.337, 1.622, 18.082], [8.353, 8.333, 19.665], [0.754, 4.009, 14.864], [5.101, 8.586, 16.453], [6.807, 9.744, 20.082], [8.363, 8.554, 21.756], [0.934, 4.127, 17.878], [1.353, 5.833, 21.948], [10.104, 9.969, 22.242], [1.355, 8.554, 21.756], [4.927, 3.107, 19.576], [10.039, 7.091, 19.994], [10.107, 8.601, 23.718], [3.103, 8.603, 23.712], [8.353, 2.058, 23.334], [3.101, 3.355, 23.704], [4.938, 1.57, 17.98], [8.285, 3.091, 19.598], [10.102, 3.354, 23.709], [4.852, 0.584, 21.945], [10.086, 9.675, 20.072], [4.06, 0.691, 13.896], [2.198, 9.17, 14.319], [3.035, 9.644, 20.092], [6.605, 5.845, 18.136], [4.697, 8.115, 19.741], [4.855, 5.837, 21.941], [0.308, 8.416, 15.757], [6.6, 3.354, 23.7], [5.1, 4.463, 18.058], [3.101, 9.971, 22.238], [6.69, 0.396, 18.362], [3.108, 6.16, 23.757], [6.589, 1.93, 19.829], [8.355, 0.581, 21.95], [3.03, 4.37, 19.991], [9.855, 6.039, 16.22], [3.206, 1.9, 19.873], [3.102, 0.914, 23.76], [6.627, 4.465, 20.096], [1.351, 0.582, 21.951], [4.85, 3.31, 21.745], [6.602, 9.972, 22.237], [6.261, 10.228, 16.329], [6.604, 6.16, 23.756], [10.125, 4.515, 20.032], [8.359, 3.305, 21.748], [8.355, 5.834, 21.945], [1.398, 3.034, 19.652], [3.219, 0.401, 18.507], [4.851, 2.06, 23.33], [4.856, 7.307, 23.335], [10.104, 6.159, 23.761], [10.104, 4.72, 22.233], [4.635, 7.109, 17.879], [1.355, 7.306, 23.34], [6.626, 7.193, 16.451], [6.606, 8.602, 23.709], [4.925, 9.562, 18.386], [4.854, 8.559, 21.753], [6.6, 0.914, 23.758], [10.045, 0.49, 18.431], [3.265, 10.012, 16.525], [6.063, 4.494, 12.928], [5.814, 3.48, 14.659], [10.023, 5.73, 18.451], [3.129, 2.897, 16.353], [2.449, 5.965, 15.984], [1.694, 1.215, 14.75], [8.329, 7.957, 13.707], [2.995, 7.101, 19.857], [8.228, 8.665, 10.952], [1.601, 6.635, 13.524], [10.104, 1.973, 19.844], [0.91, 5.827, 15.115], [1.373, 9.878, 15.935], [1.463, 1.58, 18.145], [8.466, 9.549, 17.986], [3.067, 5.554, 18.065], [8.615, 8.005, 15.926], [8.31, 4.514, 18.119], [3.135, 7.849, 13.426], [6.544, 7.168, 19.673], [1.1, 6.762, 18.162], [8.531, 6.963, 18.107], [4.906, 1.805, 15.578]]}, "notes_on_the_results": {"known_limit": "Where our DFT code holds a lanthanide's 4f shell in the core, it uses pslibrary's PAW files with an added f projector. That projector was set by agreement with VASP, so a repeat in VASP isn't wholly independent. "}, "run_times": ["melt and quench of 2 cells with the learned potential PET-MAD, 64 runs (168 atoms): 2,110 to 5,756 s each on 4 vCPUs (AMD EPYC, Intel Xeon).", "r²SCAN relaxation in our DFT code, 128 runs (168 atoms): 141 to 1,227 s each on 16 vCPUs (AMD EPYC, Intel Xeon).", "HSE06 single point in our DFT code, 4 runs (168 atoms): 643 to 1,823 s each on 16 vCPUs (AMD EPYC, Intel Xeon)."]}